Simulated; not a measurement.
{"fragment": "CH3C", "formula": "C2H3", "face": "Ni(111)", "about": "Part of a network of reactions for the thermal atomic layer deposition of Ni on itself. The slab was cut from the crystal at rev-vdW-DF2's lattice (a = 3.497 Å), and is 6.1 Å thick, with its lowest 50% of atoms held. It's a magnet in rev-vdW-DF2, with up to 0.7 μB on an atom, and the learned potentials that proposed its structures take no spin. In rev-vdW-DF2's tests of this slab with Cl, CO and an adatom, a finer k-mesh than the energies' moved an energy of adsorption by up to 0.01 eV (0.8%), a wider cell (where the site was the same) by 0.007 eV (0.4%), and more held layers by 0.01 eV (0.6%), where the percentages are of those energies' mean size. r²SCAN+rVV10 makes the clean slab a stronger magnet than rev-vdW-DF2 does (0.81 μB an atom against 0.65), and can stand apart on it: counted from CH₄ and H₂, it puts a C atom 0.48 eV higher, against at most 0.13 on the pure metals without spin.", "method": "Plane-wave PAW DFT. rev-vdW-DF2 made the structures and vibrations, from starts that learned potentials proposed, and r²SCAN+rVV10, optB88-vdW and RPBE are single points on those structures. optB88-vdW is close kin to rev-vdW-DF2, so their agreement shows little, and RPBE has no dispersion, so it binds large fragments too weakly. A star marks what is adsorbed. Each fragment is alone in its cell on a clean face, where a film that grows is crowded and rough. Energies are electronic, with no zero-point energy unless they say so. The slab is Ni64, with its lowest 32 atoms held, in a cell of 0.85 nm² by 22.5 Å, with a dipole correction. Its k-mesh is 2×2 shifted for structures and 3×3 shifted for energies, which are extrapolated from a Gaussian smearing of 0.2 eV. Each energy had a search for lower electronic states. rev-vdW-DF2's also tested for a magnet, and the other methods have spin only where it found one. Free molecules and solids were relaxed in rev-vdW-DF2 too, in cells and meshes of their own, and each method has one cutoff for them and the slab. Atoms count as bonded within 1.22 times the sum of their covalent radii plus 0.1 Å, and hollows of different stacking aren't told apart. Wavenumbers are with the slab held still, so by the reduced mass the stretch of a bond to one of its atoms is too low, by up to about half where that atom is much the lighter.", "search": "The learned potential PET-MAD relaxed 40 starts, which were made by docking it at random sites. It then tried 16 changes to the lowest. Another learned potential relaxed 96 more starts. DFT relaxed 2 of the proposed structures.", "known_errors": ["Against 9 binding energies of H, O and small molecules on Ru, Rh and Ir, derived from measurements, the mean absolute error was 0.33 eV (29% of the mean size) in rev-vdW-DF2, 0.49 (43%) in r²SCAN+rVV10, 0.33 (29%) in optB88-vdW and 0.29 (25%) in RPBE. In rev-vdW-DF2, all of them were too strong. RPBE's error is mostly that of NH₃ and two alkanes, which it binds too weakly or not at all. In rev-vdW-DF2, 7 differences between them of over 0.2 eV (0.61 on average) were 25% off, and 100% had the right sign. So rev-vdW-DF2 missed our pass mark (0.2 eV and 25%, with differences under 50% off and 85% right in sign). Trends between faces are barely tested. No measured case had a halogen, a precursor or a large ligand, or was on Mo or a compound.", "A random 75 early fragments were searched again, about three times as hard and from another seed. In rev-vdW-DF2 that found a state over 0.1 eV lower (3% of a mean formation energy) in 6 of them, by at most 0.8 eV. The larger ones among them had had about 50 to 65 starts on PET-MAD, where later ones have 112."], "formation_energy_eV": {"reaction": "2 CH4(g) → CH3C* + 2.5 H2(g)", "rev-vdW-DF2": 1.25, "r²SCAN+rVV10": 1.58, "optB88-vdW": 1.27, "RPBE": 1.95, "range": "0.70 eV, 46% of their mean size (0.33 eV without RPBE)", "signs": "agree"}, "in_rev-vdW-DF2": {"bonded": "C to 3 Ni", "bonds_to_the_slab_Å": {"C1–Ni(s)": [1.85, 1.85, 1.85]}, "own_bonds_Å": {"C1–C2": 1.49, "C2–H3": 1.1, "C2–H4": 1.1, "C2–H5": 1.1}, "bader_charge_e": -0.28, "bader_charges_e": {"C1": -0.42, "C2": 0.02, "H3": 0.04, "H4": 0.04, "H5": 0.04}, "work_function_eV": {"clean": 5.33, "with_it": 4.8}, "d_band_centre_of_the_bonded_atoms_when_clean_eV": -1.46, "moment_of_the_cell_μB": {"clean": 41.45, "with_it": 39.66}, "largest_move_of_a_slab_atom_Å": 0.09, "wavenumbers_cm-1": "76 138 144 406 413 419 934 935 1107 1320 1389 1390 2913 2978 2979", "poses_and_their_eV_above_it_on_the_structures_mesh": [["C to 3 Ni", 0.0], ["C to 3 Ni", 0.02]], "structure_Å": "C1 0.00 0.00 1.26; C2 0.00 0.00 2.74; H3 0.09 1.03 3.13; H4 0.85 -0.59 3.13; H5 -0.93 -0.44 3.13; Ni(s) -1.24 0.72 0.09; Ni(s) -0.01 -1.43 0.09; Ni(s) 1.24 0.72 0.09"}, "run_times": ["a search for a fragment's poses with the learned potential PET-MAD (69 atoms): 235 s on 16 vCPUs (Intel Xeon).", "relaxations with a learned potential, and not DFT (69 atoms): 10 s on one shared H100.", "rev-vdW-DF2 relaxation of a slab, 3 runs (64 to 69 atoms): 78 to 597 s each on 16 vCPUs (AMD EPYC, Intel Xeon).", "rev-vdW-DF2 single point on a slab, with a search for lower electronic states, 3 runs (64 to 69 atoms): 140 to 168 s each on 16 vCPUs (AMD EPYC, Intel Xeon).", "r²SCAN+rVV10 single point on a slab, with a search for lower electronic states, 2 runs (64 to 69 atoms): 550 to 965 s each on 16 vCPUs (Intel Xeon).", "optB88-vdW single point on a slab, with a search for lower electronic states, 2 runs (64 to 69 atoms): 158 to 312 s each on 16 vCPUs (AMD EPYC, Intel Xeon).", "RPBE single point on a slab, with a search for lower electronic states, 2 runs (64 to 69 atoms): 116 to 316 s each on 16 vCPUs (AMD EPYC, Intel Xeon).", "rev-vdW-DF2 force constants of an adsorbate by finite differences in the DFT code (69 atoms): 524 s on 16 vCPUs (AMD EPYC)."]}